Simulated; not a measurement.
{"formula": "Gd2H2BrCl3", "space_group": "P3m1", "property": "refractive index and optical absorption", "method": {"name": "r²SCAN+rVV10 by independent particles, moved to HSE06's gap, without excitons, local fields, phonons or spin–orbit coupling", "program": "dft", "known_error": "We have no test on magnets, and in our tests on 54 other crystals with direct gaps over 1.2 eV, it missed the refractive index measured below the gap by 3% on average."}, "notes": ["In a magnet one shift for all transitions is crude, and those within an ion's own shell, which colour many such crystals, are missing. Local fields would lower the index and the absorption most for light polarised perpendicular to its layers. In our tests on four layered semiconductors, that index less the one within the layers was 0.2 to 0.6 too high, so a large birefringence may be half the real one, and a small one many times too small or of the wrong sign. r²SCAN+rVV10 misplaces the f levels of Gd, so the transitions from or to them are unreliable.", "The onsets rest on HSE06's gap, which is too narrow in such halides, and leave out excitons, which lower a real edge and so take back part of that error. In our tests on five, that gap lay from 1.5 eV under the measured edge of absorption to 0.3 above it.", "The remaining notes are on the crystal's structure and ground state.", "The gap of a halide in r²SCAN+rVV10 is typically 25 to 35% too narrow, by our tests.", "r²SCAN+rVV10 can choose the wrong magnetic order, or give one to a crystal that really has none."], "caution": "Some of these results are doubtful; see the notes after them.", "values": {"refractive_index_at_long_wavelengths": 1.95, "electronic_permittivity": 3.78, "refractive_index_at_589_nm": 1.98, "refractive_index_at_589_nm_by_polarisation": {"across c": 2.02, "along c": 1.91}, "birefringence_at_long_wavelengths": 0.098, "birefringence_at_589_nm": 0.108, "abbe_number": 37, "onset_of_direct_absorption_at_1_per_μm_eV": 5.25, "onset_above_band_gap_eV": 0.14, "onset_of_direct_absorption_at_10_per_μm_eV": 5.53, "direct_absorption_at_589_nm_per_μm": 0, "efficiency_of_an_ideal_solar_cell_0.5_μm_thick_by_direct_absorption_percent": 0.0}, "structure": {"cell": {"a": 3.803, "c": 13.188}, "sites": [["Gd", "1a", 0, 0, 0], ["Gd", "1a", 0, 0, 0.4876], ["H", "1b", "1/3", "2/3", 0.4877], ["H", "1c", "2/3", "1/3", 0.9985], ["Br", "1b", "1/3", "2/3", 0.8525], ["Cl", "1b", "1/3", "2/3", 0.1321], ["Cl", "1c", "2/3", "1/3", 0.3548], ["Cl", "1c", "2/3", "1/3", 0.6205]], "relaxed_in": "r²SCAN+rVV10", "starting_structure": "a calculated one from the Open Quantum Materials Database"}, "ground_state": {"method": "r²SCAN+rVV10", "program": "dft", "energy_above_hull_meV_per_atom": 0, "magnetic_order": "antiferromagnetic"}, "notes_on_the_results": {"notes": ["Every transition is moved up by 1.53 eV, which makes the least direct gap 5.11 eV, as in HSE06. That is also its band gap, to within 0.02 eV.", "The transition across r²SCAN+rVV10's least direct gap is weak: its Kane energy 2|p|²/m is 0.01 eV, as a mean over polarisations (0.02 across c and 0.00 along c). The first transition at that point whose mean Kane energy is 1 eV or more lies 1.12 eV higher.", "The polarisations' onsets lie close together: their spread, from where one reaches 1 per μm to where all do, is 0.03 eV.", "Up to 12 eV, the mean ε₂, smoothed by 0.1 eV, has peaks of 6.2 at 8.3 eV and 6.5 at 9.5 eV.", "The order of its spins splits polarisations that the given structure makes alike, so the spread of the onsets is unsure, and the birefringence may owe something to that order."]}, "run_times": {"this_property": ["HSE06 single point with band energies (16 atoms, 18 k-points, bands at 8 k-points, spin-polarised): 58 s on 16 vCPUs (Intel Xeon).", "r²SCAN+rVV10 single point with independent-particle optics (16 atoms, 144 k-points, 178 bands, k·p interpolation between the k-points, spin-polarised): 2.5 min on 16 vCPUs (Intel Xeon).", "r²SCAN+rVV10 single point with independent-particle optics (16 atoms, 144 k-points, 1 k-point for the optics, 82 empty bands, spin-polarised): 39 s on 16 vCPUs (AMD EPYC).", "Together these used 66 vCPU-minutes."]}}